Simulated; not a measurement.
{"material": "amorphous Si₅₃B₂₂Ca₁₈Y₇ oxynitride with 30% N", "nominal_atomic_percent": {"B": 8.96, "Ca": 7.33, "N": 17.79, "O": 41.5, "Si": 21.58, "Y": 2.85}, "how_its_cells_were_made": "The learned potential PET-MAD-S 1.6 cooled 6 melts of about 101 atoms (starting temperature 4000 to 4400 K) at 110 to 120 K/ps, with its pressure corrected to DFT's, to 45% of their starting temperature, and then to 300 K in a few ps. VASP, in r²SCAN+rVV10 without spin, then relaxed each glass's atoms and volume at 0 K. Springs kept the hot anions from pairing. So fast a quench leaves more disorder than a real glass has, and the composition may really crystallise or unmix.", "cell": "Number 6 of 6. One cell's values scatter about the glass's.", "atoms_in_the_cell": {"B": 9, "Ca": 7, "N": 18, "O": 42, "Si": 22, "Y": 3}, "structure": {"method": "A learned potential's quench, last relaxed in r²SCAN+rVV10 by our DFT code.", "cubic_cell_side_angstrom": 10.798, "positions_angstrom": {"B": [[5.93, 6.38, 6.25], [10.4, 3.44, 3.97], [8.99, 8.28, 4.15], [1.56, 5.48, 5.62], [7.28, 3.86, 1.37], [3.45, 6.76, 5.7], [5.65, 8.6, 10.13], [1.76, 3.05, 4.87], [8.82, 0.83, 3.24]], "Ca": [[1.16, 8.16, 5.11], [4.6, 9.27, 7.71], [8.9, 5.77, 5.35], [1.89, 9.15, 0.72], [6.33, 3.26, 4.35], [8.07, 1.08, 8.67], [1.98, 5.33, 2.81]], "N": [[8.51, 9.2, 0.13], [0.73, 9.25, 7.19], [8.59, 6.93, 9.39], [9.86, 5.98, 0.96], [4.56, 6.98, 6.7], [5.83, 7.75, 0.45], [3.53, 4.87, 8.3], [4.77, 9.7, 9.98], [2.19, 6.49, 6.48], [8.92, 9.63, 8.14], [6.04, 5.54, 5.13], [6.59, 1.05, 10.53], [2.14, 4.12, 5.75], [0.05, 7.98, 9.76], [8.24, 0.61, 1.96], [9.58, 8.65, 5.38], [3.44, 6.65, 4.33], [9.5, 4.14, 3.18]], "O": [[2.68, 7.67, 8.74], [8.43, 3.58, 0.74], [6.52, 2.79, 1.92], [3.42, 6.6, 1.3], [2.17, 1.76, 5.1], [8.15, 7.26, 3.86], [7.11, 6.71, 6.95], [0.67, 5.88, 4.7], [4.52, 4.51, 3.21], [3.34, 2.3, 7.54], [5.47, 0.51, 2.19], [5.56, 7.04, 2.84], [0.03, 3.32, 0.91], [10.13, 0.48, 3.55], [0.22, 5.29, 9.37], [1.82, 9.98, 9.38], [3.79, 1.37, 10.02], [3.91, 9.08, 2.0], [6.28, 8.22, 8.88], [5.66, 3.42, 7.47], [10.01, 0.5, 6.4], [5.47, 0.77, 8.12], [9.42, 8.86, 2.92], [9.74, 4.78, 7.12], [1.02, 3.34, 3.73], [2.96, 3.23, 1.06], [4.86, 1.67, 5.61], [3.17, 10.63, 6.52], [1.14, 3.3, 7.98], [1.31, 1.71, 10.27], [7.89, 2.12, 6.68], [5.21, 3.56, 10.09], [9.88, 2.93, 9.16], [10.09, 2.82, 5.19], [6.82, 5.11, 1.53], [3.72, 10.77, 3.93], [9.6, 0.99, 10.48], [1.29, 9.26, 3.18], [10.72, 10.29, 1.27], [8.12, 1.36, 4.3], [6.1, 5.63, 8.98], [2.83, 0.56, 1.47]], "Si": [[4.92, 5.94, 3.92], [6.72, 1.2, 1.36], [5.17, 4.35, 8.75], [4.65, 7.65, 1.61], [3.46, 0.78, 5.26], [7.11, 6.83, 8.59], [5.18, 0.5, 9.86], [9.17, 10.58, 0.72], [2.58, 3.75, 7.39], [10.69, 9.91, 2.86], [10.12, 6.42, 10.13], [1.23, 8.61, 8.68], [3.26, 6.47, 7.8], [4.02, 10.66, 2.36], [9.14, 8.64, 9.47], [9.69, 4.38, 1.52], [9.04, 1.68, 5.69], [4.95, 2.01, 7.22], [10.54, 4.17, 8.29], [2.73, 1.82, 0.36], [10.58, 2.29, 10.5], [9.87, 9.57, 6.75]], "Y": [[1.45, 0.61, 7.82], [7.85, 7.29, 1.59], [4.64, 4.66, 1.01]]}}, "density": {"method": "The volume that VASP's r²SCAN+rVV10 gave after the learned potential's quench.", "known_error": "It was 4% from the measured density (root mean square) in 45 oxide glasses and dense films.", "g_per_cm3": 2.88}, "thermal_conductivity": {"method": "Calculated by the harmonic theory of Allen and Feldman, in r²SCAN+rVV10 without spin, by our plane-wave PAW DFT code. That relaxed the cell's atoms again at its volume, to 0.003 eV/Å, and found its force constants by perturbation theory, at 500 eV and Γ. They were interpolated to 4×4×4 wavevectors, with the long-ranged forces of the Born charges. A mode's diffusivity sums its couplings to the others by the heat flux, and we gave that sum's delta function a Gaussian's standard deviation of 1.5 meV, which is four spacings of the lower half of the modes. The modes have Bose–Einstein statistics, and the structure is frozen at every temperature. Anharmonicity, the long free paths of sound waves, any electrons' heat and a film's interfaces are left out.", "known_error": "It usually reads low, and it failed its check on films. For about 55 bulk oxide glasses at room temperature, it gave a median 0.8 of the measured value, and 0.65 to 1.1 for eight in ten. About a quarter of those were measured as diffusivities, which we multiplied by our own heat capacities. For 19 oxide and nitride films the median was 0.8 too, but that range was 0.5 to 1.6, and it predicted the changes between one laboratory's films no better than assuming none. In–Zn and In–Ga–Zn oxides read 0.45 to 0.75, and no oxide of Hf or Zr could be checked. Other temperatures are nearly unchecked, and the cold values can be much lower still, as Si₃N₄'s was at 100 K.", "at_300_k_w_per_m_k": 0.841, "along_x_y_and_z_at_300_k_w_per_m_k": [0.703, 0.884, 0.937], "by_temperature_w_per_m_k": {"100 K": 0.408, "150 K": 0.576, "200 K": 0.694, "250 K": 0.779, "300 K": 0.841, "400 K": 0.926, "500 K": 0.978, "600 K": 1.01}}, "dielectric_response": {"method": "Perturbation theory in r²SCAN+rVV10 by our DFT code, on a shifted 2×2×2 mesh, with the ions' part from the harmonic modes at Γ. One soft mode can dominate that part in a cell.", "known_error": "These weren't themselves checked against measurements. In 356 oxide cells both constants were a median 2% above those of a method in VASP, whose static constant erred by about 25% against measured oxides. That one was 1.6 to 1.8 times too high for five of nine films with much La or Zr, and only 0.4 to 0.6 of the four highest measured constants, those of Nb₂O₅, SrTa₂O₆, LaLuO₃ and a bismuth borate.", "electronic_dielectric_constant": 3.03, "static_dielectric_constant": 9.26, "mean_born_charges_e": {"B": 2.02, "Ca": 2.42, "N": -2.15, "O": -1.84, "Si": 3.19, "Y": 3.62}}, "run_times": ["r²SCAN+rVV10 relaxation, perturbation theory with a field and Allen–Feldman sums in our DFT code (101 atoms): 379 s on 16 vCPUs (AMD EPYC)."]}